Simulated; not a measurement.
{"formula": "Mg3Ir8B6", "space_group": "Fmmm", "property": "relaxed structure and formation energy", "method": {"name": "r²SCAN", "program": "our DFT code", "known_error": "On alloys and other crystals with few anions or none in our tests, it missed measured formation enthalpies by 0.05 eV per atom and volumes by 1.5% on average. Its competing phases and elements may have used any of our builds. Put on one zero, their energies agreed within 0.13 meV per atom in nine of ten, but about one magnetic run in fifty ended in another state."}, "notes": ["The values with spin–orbit coupling rest on a further run, with no atom moved. All the others leave it out. In our tests on six compounds, our DFT code and VASP differed by 0.01 eV per atom on average in the coupling's effect on the formation energy.", "The hull is built from a list of measured and predicted phases of these elements, in the same method. Most of those were relaxed by a learned potential and then loosely by DFT, which in a few left the potential's cell as it was.", "In our tests the cohesive energies of 22 transition metals missed by 0.4 eV per atom on average, and a compound carries its elements' errors in proportion.", "The states at the Fermi level are averaged over about 0.1 eV.", "A label such as Mg1 counts that element's sites, in the structure's order.", "The formation energy is relative to hcp Mg, fcc Ir and α-rhombohedral B.", "Our list of phases has no other structure of this formula, so none was compared."], "values": {"formation_energy_eV_per_atom": -0.45, "energy_above_hull_meV_per_atom": 7, "cohesive_energy_eV_per_atom": 6.29, "band_gap_eV": 0.0, "states_at_fermi_level_per_eV_per_atom": 0.16, "unenhanced_sommerfeld_coefficient_mJ_per_K2_per_mol_of_atoms": 0.38, "density_g_per_cm3": 12.66, "volume_Å3_per_atom": 12.93, "magnetic_order": "none", "formation_energy_with_spin_orbit_eV_per_atom": -0.433, "band_gap_with_spin_orbit_eV": 0.0, "states_at_fermi_level_with_spin_orbit_per_eV_per_atom": 0.17, "dimensions_of_bonding": 3, "is_polar": false, "nearest_neighbours_Å": {"Ir–B": 2.09, "Mg–B": 2.92, "Mg–Mg": 2.93}, "neighbours": {"Mg1": "2 Mg at 2.93 Å, 2 B at 3.08 Å and 12 Ir (4 at 3.08 and 8 at 3.10 Å) [4 more B at 3.19 Å]", "Mg2": "6 B (2 at 2.92 and 4 at 3.06 Å), 1 Mg at 2.93 Å and 10 Ir (4 at 3.03, 4 at 3.10 and 2 at 3.12 Å) [2 more B at 3.35 Å]", "Ir1": "4 B at 2.10 Å, 4 Ir (2 at 2.73 and 2 at 2.79 Å) and 4 Mg at 3.03 Å [IrB₄ tetrahedron, angles 99 to 124°]", "Ir2": "4 B (2 at 2.09 and 2 at 2.18 Å), 5 Ir (4 at 2.73 and 1 at 2.85 Å) and 4 Mg (2 at 3.08 and 2 at 3.12 Å)", "Ir3": "4 B (2 at 2.13 and 2 at 2.28 Å), 6 Ir (4 at 2.73, 1 at 2.79 and 1 at 2.93 Å) and 4 Mg at 3.10 Å", "B1": "6 Ir (4 at 2.13 and 2 at 2.18 Å) and 1 Mg at 3.08 Å", "B2": "5 Ir (1 at 2.09, 2 at 2.10 and 2 at 2.28 Å) and 3 Mg (1 at 2.92 and 2 at 3.06 Å)"}, "lowest_mixture_of_other_formulas": [{"formula": "Mg10Ir19B16", "space_group": "I-43m", "share_of_atoms": 0.541, "formation_energy_eV_per_atom": -0.521, "structure_is_from": "the Materials Project"}, {"formula": "Ir4B3", "space_group": "Fmm2", "share_of_atoms": 0.243, "formation_energy_eV_per_atom": -0.26, "structure_is_from": "our own calculations"}, {"formula": "Mg6Ir11B6", "space_group": "Pmmm", "share_of_atoms": 0.215, "formation_energy_eV_per_atom": -0.522, "structure_is_by_analogy": true}], "energy_above_that_mixture_meV_per_atom": 7}, "structure": {"cell": {"a": 5.469, "b": 9.452, "c": 17.009}, "sites": [["Mg", "4a", 0, 0, 0], ["Mg", "8i", 0, 0, 0.1724], ["Ir", "8f", 0.25, 0.25, 0.25], ["Ir", "8i", 0, 0, 0.4163], ["Ir", "16j", 0.25, 0.25, 0.0862], ["B", "8h", 0, 0.3255, 0], ["B", "16m", 0, 0.1457, 0.3238]], "relaxed_in": "r²SCAN", "before_relaxation": {"source": "a guess, made by putting other elements into a known structure and scaling its cell", "space_group": "Fmmm", "cell": {"a": 5.436, "b": 9.586, "c": 16.85}, "sites": [["Mg", "4a", 0, 0, 0], ["Mg", "8i", 0, 0, 0.1818], ["Ir", "8f", 0.25, 0.25, 0.25], ["Ir", "8i", 0, 0, 0.4138], ["Ir", "16j", 0.25, 0.25, 0.0849], ["B", "8h", 0, 0.334, 0], ["B", "16m", 0, 0.161, 0.3287]]}}, "notes_on_the_results": {"notes": ["DFT reaches this structure both by itself and after a learned potential has taken the relaxation's first steps. No distortion of lower symmetry was looked for, except any that an order of spins or orbitals brings, so the crystal may be unstable against one.", "No lower state came from starting with parallel spins.", "Its electrons could fill whole bands, but these overlap the next by at least 1.28 eV."]}, "run_times": {"relaxation_and_ground_state": ["The learned potential PET-MAD, first guess at the structure, which DFT may not use (17 atoms): 19 s on 4 vCPUs (AMD EPYC).", "Our DFT code, r²SCAN single point, 3 runs (17 atoms): from 16 s to 27 s (both of those: 48 k-points, spin-polarised) on 4 vCPUs (Intel Xeon), summing to 62 s.", "Our DFT code, r²SCAN single point, 3 runs (17 atoms): from 7 s to 13 s (both of those: 135 k-points, spin-polarised, light settings) on 16 vCPUs, summing to 27 s.", "Our DFT code, r²SCAN relaxation, 3 runs (17 atoms): from 5 s (75 k-points, 5 steps) to 13 s (405 k-points, 5 steps) on 16 vCPUs (AMD EPYC), summing to 25 s.", "Our DFT code, r²SCAN single point with band energies (17 atoms, 245 k-points, bands at 200 k-points): 10 s on 16 vCPUs (AMD EPYC).", "Our DFT code, r²SCAN single point with density of states (17 atoms, 81 k-points, 648-point k-mesh for the density of states): 10 s on 16 vCPUs (AMD EPYC).", "Our DFT code, r²SCAN+SOC single point with density of states (17 atoms, 81 k-points, 648-point k-mesh for the density of states): 27 s on 16 vCPUs (AMD EPYC).", "Together these used 32 vCPU-minutes."]}}